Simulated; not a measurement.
{"formula": "Zr6MoIn", "space_group": "R-3", "property": "optical response and colour of a metal", "method": {"name": "r²SCAN", "program": "dft", "known_error": "In our tests on 21 metals, its reflectance near 633 nm missed the measured one by 4 percentage points in the median, but by 19 to 28 in copper, TiN and AuAl₂, and in an earlier test by 38 in VN."}, "notes": ["The spectrum is that of independent particles, without local fields or spin–orbit coupling. The free electrons' damping isn't calculated, but taken as 0.1 eV. The transitions between bands are smeared by 0.1 eV, and their lifetimes, which would smooth peaks and dips, are left out.", "A reflectance is a flat surface's at normal incidence, and the colour is that of its mirror reflection in daylight. They and ε are means over polarisations. The film is free-standing and has that mean ε, and the sunlight is AM1.5G. The sphere is far smaller than the wavelength, and a value for a range is a mean over photon energy.", "The lowest plasmon is taken as the first energy at which ε₁ rises through zero with an ε₂ under 2, or under 5 if that zero is sharp. The strongest peak of energy loss can lie far higher. Over 8 eV ε₁ often grazes zero, so the plasmon can be many eV wide, and another zero could have counted. Its energy hasn't been tested against measurement."], "structure": {"cell": {"a": 8.184, "c": 9.086}, "sites": [["Zr", "18f", 0.0176, 0.2404, 0.2244], ["Mo", "3a", 0, 0, 0], ["In", "3b", 0, 0, 0.5]], "relaxed_in": "r²SCAN", "starting_structure": "a calculated one from the Alexandria database"}, "values": {"unscreened_plasma_energy_of_free_electrons_eV": 2.6, "least_unscreened_plasma_energy_over_polarisations_eV": 2.41, "polarisation_of_plasmon_and_onset": "across c", "lowest_plasmon_eV": 16.07, "interband_onset_eV": null, "reflectance_percent": {"450 nm": 55, "550 nm": 59, "633 nm": 59, "650 nm": 60}, "permittivity_at_633_nm": {"ε1": -3.2, "ε2": 25}, "interband_ε2": {"0.5 eV": 106, "0.75 eV": 74, "1 eV": 44, "1.25 eV": 33, "1.5 eV": 32, "2 eV": 24, "3 eV": 17, "5 eV": 9.3}, "plasmonic_quality_−ε1/ε2_at_633_nm": 0.13, "colour_CIELAB": {"L*": 81, "a*": -1, "b*": 3, "C*": 4}, "sunlight_absorbed_by_an_opaque_piece_percent": 38, "daylight_through_a_10_nm_film_percent": 19, "width_of_hyperbolic_range_eV": 0.0, "absorption_of_a_small_sphere_in_water_um2_per_um3": {"400 to 700 nm": 13, "700 to 1350 nm": 4.2}, "mean_interband_ε2_from_800_to_2500_nm": 53}, "ground_state": {"method": "r²SCAN", "program": "dft", "energy_above_hull_meV_per_atom": 104, "magnetic_order": "none"}, "notes_on_the_results": {"notes": ["The free electrons' plasma energy is 2.60 eV (2.7 across c and 2.4 along c). The plasmon is given for light polarised across c, where the crystal conducts best. With the transitions between bands, the lowest plasmon lies at 16.07 eV, where that polarisation's ε₁ rises through zero and ε₂, with the free electrons' part, is 0.59.", "For light polarised across c, the ε₂ of the transitions between bands is already over 1 at 0.3 eV, the lowest energy that is looked at, so no onset is given. A clear window, in which it stays under 1 just above the plasmon, is looked for only where the plasmon lies under 5 eV.", "The absorption of a small sphere of it in water has no strong, clear peak between 0.5 and 5 eV, but rises to 57 μm² per μm³ by 5 eV. The sphere's plasmon needs ε₁ near −3.5 and a small ε₂.", "From 1.15 eV to 1.54 eV, ε₁ is negative for one polarisation and positive for another, and that is the widest of several such stretches. But to count as hyperbolic it has to be larger in size than ε₂ in both, and no such range is 0.05 eV wide. Within that stretch it comes nearest at 1.32 eV, where ε is −4.7 + 31i across c and 5.7 + 37i along c."]}, "run_times": {"this_property": ["r²SCAN single point with independent-particle optics (8 atoms, 324 k-points, 162-point k-mesh for the optics, 137 bands, k·p interpolation between the k-points): 2.1 min on 4 vCPUs (Intel Xeon)."]}}